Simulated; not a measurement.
{"formula": "PrLuSe3", "space_group": "Cmcm", "property": "orbital make-up of the electronic states", "method": {"name": "r²SCAN+rVV10, with Löwdin's projections of the states", "program": "our DFT code", "known_error": "In our tests on 61 crystals, our DFT code and VASP agreed within 0.05 eV on a centre and 1 point on a share nine times in ten, but another choice of orbitals often changes a share by 10 to 60% of itself, and typically moves a centre by 0.1 eV, or by 0.3 for an early metal's d and 0.7 for a metal's p."}, "notes": ["Our DFT code projects the states on free atoms' orbitals, made orthogonal by Löwdin's method, and our own script averages over energy, so counts and shares are approximate.", "A shell's centre is the mean energy of the middle 80% of its filled states, over all its element's atoms, and its marks are the means around their 10% and 90% points. Its count includes its share of the bonds, so a formally empty shell has one too.", "The shares of the highest filled and the lowest empty state are means over any states that are degenerate with them. Those within 0.3 eV can differ, since a flatter band nearby can outweigh that state.", "The rest of the states lies in shells that aren't named, such as most elements' outer s, or in no orbital, as between the atoms. Most metals' empty p shells aren't projected on, so their neighbours' counts and shares take in part of that weight.", "The d shells of Pr and Lu are wide enough to take in part of the neighbours' states, so their weight in the filled states can be too high.", "r²SCAN puts Lu's filled 4f levels too high, so their centre is too shallow.", "These states are calculated without spin–orbit coupling, which would split Lu 4f and Se 4p.", "The remaining notes are on the crystal's structure and ground state.", "Pr is calculated as trivalent, with its 4f electrons held in the core, so their moment and levels are left out. Its PAW file is pslibrary's, regenerated with an added f projector that was set by agreement with VASP."], "caution": "The crystal's structure or ground state is in some doubt; see the notes after the results.", "structure": {"cell": {"a": 4.02, "b": 13.026, "c": 9.926}, "sites": [["Pr", "4c", 0, 0.2522, 0.25], ["Lu", "4a", 0, 0, 0], ["Se", "4c", 0, 0.9163, 0.25], ["Se", "8f", 0, 0.3573, 0.5613]], "relaxed_in": "r²SCAN+rVV10", "starting_structure": "a measured one from the Crystallography Open Database"}, "values": {"filled_shells": {"Pr 5d": {"electrons_per_atom": 1.8, "centre_eV": null, "lower_mark_eV": null, "upper_mark_eV": -1.3}, "Lu 5d": {"electrons_per_atom": 1.9, "centre_eV": null, "lower_mark_eV": null, "upper_mark_eV": -1.5}, "Lu 4f": {"electrons_per_atom": 14.0, "centre_eV": -4.66, "lower_mark_eV": -4.7, "upper_mark_eV": -4.6}, "Se 4p": {"electrons_per_atom": 4.7, "centre_eV": -2.42, "lower_mark_eV": -4.0, "upper_mark_eV": -1.0}}, "shares_within_0.3_eV_of_the_valence_band_top_percent": {"Se 4p": 93, "Lu 5d": 3, "Pr 5d": 1, "Lu 4f": 1, "the rest": 2}, "shares_within_0.3_eV_of_the_conduction_band_bottom_percent": {"Pr 5d": 48, "Lu 5d": 37, "Se 4p": 10, "the rest": 5}, "shares_of_the_highest_filled_state_percent": {"Se 4p": 96, "Pr 5d": 1, "Lu 4f": 1, "the rest": 2}, "shares_of_the_lowest_empty_state_percent": {"Pr 5d": 47, "Lu 5d": 40, "Se 4p": 9, "the rest": 5}}, "ground_state": {"method": "r²SCAN+rVV10", "program": "our DFT code", "energy_above_hull_meV_per_atom": 0, "magnetic_order_without_4f_moments": "none"}, "notes_on_the_results": {"notes": ["Part of Pr 5d lies far down, among the s bands, which pull its lower mark down to −10.2 eV, and can pull its centre too, which comes out at −3.15 eV, so neither is given as a value.", "Part of Lu 5d lies far down, among the s bands, which pull its lower mark down to −12.4 eV, and can pull its centre too, which comes out at −3.92 eV, so neither is given as a value.", "Energies are from the valence-band top, and states are counted down to −12 eV, or −17 for Pr 5d, Lu 5d and Se 4p. A shell may have gaps between its marks, so its centre is a mean and needn't be a level. Weight in a distant band can pull a mark far out, and the centre too.", "The remaining notes are on the crystal's structure and ground state.", "Learned potentials relaxed some other structures of this formula and put them higher, and DFT didn't calculate them, so one may still be lower.", "At its size, the gap in r²SCAN+rVV10 is typically 20 to 40% too narrow, by our tests, and can be under half the real one."]}, "run_times": {"this_property": ["Our DFT code, r²SCAN+rVV10 single point with density of states (10 atoms, 192 k-points, 1,350-point k-mesh for the density of states): 43 s on 16 vCPUs (AMD EPYC)."]}}